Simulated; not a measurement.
{"formula": "Ca3GeO", "space_group": "Pm-3m", "property": "infrared spectrum", "method": {"name": "r²SCAN, from the harmonic vibrations at Γ and the Born charges", "program": "dft", "known_error": "In our tests of r²SCAN on 200 measured infrared and Raman lines of 41 crystals, half of the frequencies were within 1.6% and nine in ten within 7%, soft ones worst, but no intensity was compared with a measurement."}, "notes": ["By symmetry, the optical modes are 3T1u, seen in infrared spectra alone; and T2u, seen in neither.", "The lines are at their harmonic, transverse frequencies. Stability away from Γ wasn't calculated. Intensities are areas, averaged over directions and for a mole of the formula as it's written. A relative one has the largest as 100, and is null where symmetry forbids the line. Only the main shares of the kinetic energy are given. A line with no motion named may still stretch bonds.", "The remaining notes are on the crystal's structure and ground state.", "A measured crystal that otherwise matches it is reported with a distortion to a lower symmetry, which the calculated one lacks."], "caution": "Some of these results are doubtful; see the notes after them.", "values": {"infrared_active_lines": 3, "strongest_line_cm-1": null}, "structure": {"cell": {"a": 4.704}, "sites": [["Ca", "3c", 0, 0.5, 0.5], ["Ge", "1a", 0, 0, 0], ["O", "1b", 0.5, 0.5, 0.5]], "relaxed_in": "r²SCAN", "starting_structure": "a calculated one from the Materials Project"}, "ground_state": {"method": "r²SCAN", "program": "dft", "energy_above_hull_meV_per_atom": 0, "magnetic_order": "none"}, "notes_on_the_results": {"notes": ["In r²SCAN the least direct gap is only 0.24 eV, which is too small for us to rely on the response to a field. So the spectrum's numbers are only as calculated, and none but the number of lines counts as a value.", "The Born charges, as means over directions and each element's atoms, are 2.39 for Ca, −3.93 for Ge and −3.25 for O. A flat surface's strongest phonon polariton, at which the permittivity is −1, lies at 379 cm⁻¹.", "The highest longitudinal wave lies at 381 cm⁻¹.", "The remaining notes are on the crystal's structure and ground state.", "In r²SCAN, a gap as narrow as this crystal's is often half the real one, or less."]}, "run_times": {"this_property": ["r²SCAN DFPT Γ-point phonons, permittivity and Born charges with their ground state (5 atoms, 500 k-points, 1,152-point k-mesh for the field's response in a reduced basis): 69 s on 16 vCPUs (AMD EPYC)."]}}